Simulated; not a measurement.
{"formula": "Ag2GaGeS4", "space_group": "I-4", "property": "Bader charges", "method": {"name": "r²SCAN, with Bader's analysis of the density", "program": "our DFT code", "known_error": "In our tests on over 100 crystals, our DFT code's and VASP's mean charges of an element differed by 0.01 e in the median, and by about 0.3 e at most, in perchlorates, where our DFT code's match a calculation with all the electrons."}, "notes": ["A Bader charge is not an oxidation state: in a salt it's usually smaller, and in an alloy it also counts how the atoms share the space.", "Our own script averages the atoms' charges, and gives any maximum of the density on a bond between two like atoms of a non-metal or metalloid to those atoms.", "Electrons between the atoms, as in an electride, count as an atom's unless the density has a maximum there."], "caution": "The crystal's structure or ground state is in some doubt; see the notes after the results.", "values": {"mean_charges_e": {"Ag": 0.44, "Ga": 1.31, "Ge": 1.07, "S": -0.82}, "mean_basin_volumes_Å3": {"Ag": 22.2, "Ga": 12.9, "Ge": 17.4, "S": 26.5}}, "structure": {"cell": {"a": 5.771, "c": 10.85}, "sites": [["Ag", "2a", 0, 0, 0], ["Ag", "2c", 0, 0.5, 0.25], ["Ga", "2b", 0, 0, 0.5], ["Ge", "2d", 0, 0.5, 0.75], ["S", "8g", 0.221, 0.2397, 0.6209]], "relaxed_in": "r²SCAN", "starting_structure": "a calculated one from the Alexandria database"}, "ground_state": {"method": "r²SCAN", "program": "our DFT code", "energy_above_hull_meV_per_atom": 112, "magnetic_order": "ferromagnetic", "kind_of_order_is_decided_in_this_method": false}, "notes_on_the_results": {"notes": ["The remaining notes are on the crystal's structure and ground state.", "The magnetic order is undecided, since the lowest states are too close to rank with confidence. DFT often gives a metal weak moments that the real one lacks, so this one's may not be real."]}, "run_times": {"this_property": ["Our DFT code, r²SCAN single point with Bader charges (8 atoms, 576 k-points, spin-polarised): 48 s on 16 vCPUs (Intel Xeon)."]}}